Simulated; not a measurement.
{"formula": "SmRe2", "space_group": "P6_3/mmc", "property": "optical response and colour of a metal", "method": {"name": "r²SCAN", "program": "our DFT code", "known_error": "In our tests on 21 metals, its reflectance near 633 nm missed the measured one by 4 percentage points in the median, but by 19 to 28 in copper, TiN and AuAl₂, and in an earlier test by 38 in VN."}, "notes": ["The spectrum is that of independent particles, without local fields or spin–orbit coupling. The free electrons' damping isn't calculated, but taken as 0.1 eV. The transitions between bands are smeared by 0.1 eV, and their lifetimes, which would smooth peaks and dips, are left out.", "A reflectance is a flat surface's at normal incidence, and the colour is that of its mirror reflection in daylight. They and ε are means over polarisations. The film is free-standing and has that mean ε, and the sunlight is AM1.5G. The sphere is far smaller than the wavelength, and a value for a range is a mean over photon energy.", "The 4f electrons of Sm are held in the core, so every transition from or to them is missing.", "The lowest plasmon is taken as the first energy at which ε₁ rises through zero with an ε₂ under 2, or under 5 if that zero is sharp. The strongest peak of energy loss can lie far higher. Over 8 eV ε₁ often grazes zero, so the plasmon can be many eV wide, and another zero could have counted. Its energy hasn't been tested against measurement.", "The remaining notes are on the crystal's structure and ground state.", "Sm is calculated as trivalent, with its 4f electrons held in the core, so their moment and levels are left out. Its PAW file is pslibrary's, regenerated with an added f projector that was set by agreement with VASP.", "The ground state's values with spin–orbit coupling are our DFT code's without it, plus the changes that VASP finds in r²SCAN, since our DFT code can't add it with our PAW files that hold 4f electrons in the core."], "values": {"unscreened_plasma_energy_of_free_electrons_eV": 3.73, "least_unscreened_plasma_energy_over_polarisations_eV": 3.66, "polarisation_of_plasmon_and_onset": "none, as they are those of the mean ε", "lowest_plasmon_eV": 16.6, "interband_onset_eV": null, "reflectance_percent": {"450 nm": 56, "550 nm": 62, "633 nm": 63, "650 nm": 63}, "permittivity_at_633_nm": {"ε1": -5.3, "ε2": 28}, "interband_ε2": {"0.5 eV": 93, "0.75 eV": 87, "1 eV": 58, "1.25 eV": 52, "1.5 eV": 39, "2 eV": 27, "3 eV": 19, "5 eV": 11}, "plasmonic_quality_−ε1/ε2_at_633_nm": 0.19, "colour_CIELAB": {"L*": 82, "a*": -1, "b*": 4, "C*": 4}, "sunlight_absorbed_by_an_opaque_piece_percent": 35, "daylight_through_a_10_nm_film_percent": 16, "width_of_hyperbolic_range_eV": 0.0, "absorption_of_a_small_sphere_in_water_um2_per_um3": {"400 to 700 nm": 12, "700 to 1350 nm": 3.2}, "mean_interband_ε2_from_800_to_2500_nm": 65}, "structure": {"cell": {"a": 5.454, "c": 8.874}, "sites": [["Sm", "4f", "1/3", "2/3", 0.0619], ["Re", "2a", 0, 0, 0], ["Re", "6h", 0.8299, 0.6598, 0.25]], "relaxed_in": "r²SCAN", "starting_structure": "a calculated one from the Materials Project"}, "ground_state": {"method": "r²SCAN", "program": "our DFT code", "energy_above_hull_meV_per_atom": 0, "magnetic_order_without_4f_moments": "none"}, "notes_on_the_results": {"notes": ["The free electrons' plasma energy is 3.73 eV (3.7 across c and 3.9 along c). The mean ε₁ first rises through zero at 0.42 eV, but with an ε₂ of 105 that is too damped to count as a plasmon. The lowest zero that is sharp, or has little loss, is the plasmon at 16.60 eV.", "The mean ε₂ of the transitions between bands is already over 1 at 0.3 eV, the lowest energy that is looked at, so no onset is given. A clear window, in which it stays under 1 just above the plasmon, is looked for only where the plasmon lies under 5 eV.", "The absorption of a small sphere of it in water has no strong, clear peak between 0.5 and 5 eV, but rises to 47 μm² per μm³ by 5 eV. The sphere's plasmon needs ε₁ near −3.5 and a small ε₂.", "From 3.91 eV to 4.17 eV, ε₁ is negative for one polarisation and positive for another, and that is the widest of several such stretches. But to count as hyperbolic it has to be larger in size than ε₂ in both, and no such range is 0.05 eV wide. Within that stretch it comes nearest at 4.04 eV, where ε is −2.8 + 13i across c and 0.57 + 12i along c."]}, "run_times": {"this_property": ["Our DFT code, r²SCAN single point with independent-particle optics (12 atoms, 320 k-points, 127 empty bands): 20 min on 4 vCPUs (AMD EPYC)."]}}